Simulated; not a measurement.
{"formula": "Lu2Ni12P7", "space_group": "P-6", "property": "electric field gradients and quadrupole couplings", "method": {"name": "r²SCAN", "program": "our DFT code", "known_error": "In our tests on 74 crystals, 83 quadrupole couplings of various elements lay typically 10% from the measured ones, and within 25% four times in five, though small ones can be far off."}, "notes": ["The gradients are for atoms at rest. Vzz is the tensor's principal value of largest size. A coupling is the size of eQVzz/h, for the isotope's tabulated quadrupole moment Q (Stone, IAEA, INDC(NDS)-0833, 2021). A site's number counts its element's sites in the structure's order.", "Spin–orbit coupling is left out, which can move the gradients at and beside Lu. In our tests it moved some heavy elements' by next to nothing, and Bi's in Bi₂Se₃ by over half.", "The gradient at Ni1, Ni2, Ni3 and Ni4 is less sure than the known error says. In our repeats of gradients over 0.3 × 10²¹ V/m² that passed our other checks, our DFT code's and VASP's sizes differed by over a quarter at 17 of 48 sites of Ni and 12 of 44 of Ir, against 4% of all others."], "caution": "Some of these results are doubtful; see the notes after them.", "values": {"sites": {"Lu1": {"Vzz_1e21_V_per_m2": -2.73, "asymmetry": 0.0, "Vzz_axis": "along c", "isotope": "175Lu", "quadrupole_coupling_size_MHz": 230, "highest_NQR_line_MHz": 49.3}, "Lu2": {"Vzz_1e21_V_per_m2": -3.46, "asymmetry": 0.0, "Vzz_axis": "along c", "isotope": "175Lu", "quadrupole_coupling_size_MHz": 292, "highest_NQR_line_MHz": 62.5}, "Ni1": {"Vzz_1e21_V_per_m2": 2.65, "asymmetry": 0.43, "isotope": "61Ni", "quadrupole_coupling_size_MHz": 10.4, "highest_NQR_line_MHz": 5.34}, "Ni2": {"Vzz_1e21_V_per_m2": 1.49, "asymmetry": 0.52, "isotope": "61Ni", "quadrupole_coupling_size_MHz": 5.83, "highest_NQR_line_MHz": 3.04}, "Ni3": {"Vzz_1e21_V_per_m2": 2.16, "asymmetry": 0.81, "isotope": "61Ni", "quadrupole_coupling_size_MHz": 8.45, "highest_NQR_line_MHz": 4.66}, "Ni4": {"Vzz_1e21_V_per_m2": 1.07, "asymmetry": 0.22, "isotope": "61Ni", "quadrupole_coupling_size_MHz": 4.19, "highest_NQR_line_MHz": 2.11}, "P1": {"Vzz_1e21_V_per_m2": 3.75, "asymmetry": 0.0}, "P2": {"Vzz_1e21_V_per_m2": -2.25, "asymmetry": 0.81}, "P3": {"Vzz_1e21_V_per_m2": 0.89, "asymmetry": 0.71}}}, "structure": {"cell": {"a": 8.949, "c": 3.627}, "sites": [["Lu", "1a", 0, 0, 0], ["Lu", "1d", "1/3", "2/3", 0.5], ["Ni", "3j", 0.1008, 0.3954, 0], ["Ni", "3j", 0.3916, 0.2114, 0], ["Ni", "3k", 0.0489, 0.7657, 0.5], ["Ni", "3k", 0.5444, 0.1178, 0.5], ["P", "1e", "2/3", "1/3", 0], ["P", "3j", 0.0761, 0.6283, 0], ["P", "3k", 0.2597, 0.0394, 0.5]], "relaxed_in": "r²SCAN", "starting_structure": "a calculated one from the Materials Project"}, "ground_state": {"method": "r²SCAN", "program": "our DFT code", "energy_above_hull_meV_per_atom": 0, "magnetic_order": "none"}, "notes_on_the_results": {"notes": ["At Ni1, Ni2, Ni3, Ni4, P1, P2 and P3, a coarser mesh of k-points may change the gradient by up to a quarter, or by 0.04 × 10²¹ V/m² where it is small.", "Where the asymmetry is near 1, Vzz's sign and axis say little."]}, "run_times": {"this_property": ["Our DFT code, r²SCAN single point with electric field gradients, 2 runs (21 atoms): 33 s (504 k-points) and 46 s (882 k-points) on 16 vCPUs (AMD EPYC)."]}}